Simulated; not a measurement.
{"formula": "Tl2HgPu3O12", "space_group": "P-1", "property": "orbital make-up of the electronic states", "method": {"name": "r²SCAN+U (U = 1 eV on Pu), with Löwdin's projections of the states", "program": "dft", "known_error": "We haven't tested it with a U on an f shell, and without a U another choice of orbitals often changes a share by 10 to 60% of itself, and typically moves a centre by 0.1 eV, or by 0.3 for an early metal's d and 0.7 for a metal's p."}, "notes": ["The DFT code projects the states on free atoms' orbitals, made orthogonal by Löwdin's method, and our own script averages over energy, so counts and shares are approximate.", "A shell's centre is the mean energy of the middle 80% of its filled states, over all its element's atoms, and its marks are the means around their 10% and 90% points. Its count includes its share of the bonds, so a formally empty shell has one too.", "What a shell has below the lowest energy that is counted, as in the 2s bands of N, O and F, is left out, so its count can be short.", "Energies are from the valence-band top, and states are counted down to −12 eV, or −17 for Tl 6s and Hg 5d. A shell may have gaps between its marks, so its centre is a mean and needn't be a level. Weight in a distant band can pull a mark far out, and the centre too.", "The U lowers the filled states of the shell that it acts on and raises the empty ones, so these figures depend on its size.", "In reality the 5f states of Pu are much changed by spin–orbit coupling and by correlation, which are left out, so their figures are only a rough guide.", "The shares of the highest filled and the lowest empty state are means over any states that are degenerate with them. Those within 0.3 eV can differ, since a flatter band nearby can outweigh that state.", "The rest of the states lies in shells that aren't named, such as most elements' outer s, or in no orbital, as between the atoms. Most metals' empty p shells aren't projected on, so their neighbours' counts and shares take in part of that weight.", "The d shell of Pu is wide enough to take in part of the neighbours' states, so its weight in the filled states can be too high.", "These states are calculated without spin–orbit coupling, which would split Hg 5d and Tl 6p.", "The remaining notes are on the crystal's structure and ground state.", "With spin–orbit coupling a gap in r²SCAN+U is usually too narrow, so it needn't be nearer the real one than the gap without.", "r²SCAN+U can choose the wrong magnetic order, or give one to a crystal that really has none.", "With a U, an order of the f orbitals can distort a crystal far more than it really does."], "caution": "The crystal's structure or ground state is in some doubt; see the notes after the results.", "values": {"filled_shells": {"Tl 6s": {"electrons_per_atom": 1.8, "centre_eV": -2.59, "lower_mark_eV": -4.5, "upper_mark_eV": -0.7}, "Tl 6p": {"electrons_per_atom": 0.4, "centre_eV": -2.38, "lower_mark_eV": -4.3, "upper_mark_eV": -0.5}, "Hg 5d": {"electrons_per_atom": 9.7, "centre_eV": -5.1, "lower_mark_eV": -6.0, "upper_mark_eV": -2.7}, "Pu 6d": {"electrons_per_atom": 1.6, "centre_eV": -3.54, "lower_mark_eV": -4.7, "upper_mark_eV": -2.0}, "Pu 5f": {"electrons_per_atom": 4.8, "centre_eV": -1.89, "lower_mark_eV": -3.4, "upper_mark_eV": -0.6}, "O 2p": {"electrons_per_atom": 4.4, "centre_eV": -2.31, "lower_mark_eV": -4.2, "upper_mark_eV": -0.5}}, "shares_within_0.3_eV_of_the_valence_band_top_percent": {"O 2p": 72, "Pu 5f": 17, "Hg 5d": 3, "Tl 6s": 2, "Tl 6p": 1, "Pu 6d": 1, "the rest": 6}, "shares_within_0.3_eV_of_the_conduction_band_bottom_percent": {"Pu 5f": 84, "O 2p": 12, "Pu 6d": 1, "the rest": 3}, "shares_of_the_highest_filled_state_percent": {"O 2p": 60, "Pu 5f": 29, "Hg 5d": 2, "Tl 6s": 2, "Tl 6p": 1, "the rest": 6}, "shares_of_the_lowest_empty_state_percent": {"Pu 5f": 94, "O 2p": 4, "the rest": 2}, "other_spins_edge_below_the_valence_band_top_eV": 0.05, "other_spins_edge_above_the_conduction_band_bottom_eV": 0.12, "top_and_bottom_have_opposite_spins": false}, "structure": {"cell": {"a": 7.277, "b": 7.463, "c": 7.629, "alpha": 63.1, "beta": 64.7, "gamma": 65.73}, "sites": [["Tl", "2i", 0.4663, 0.3389, 0.2901], ["Hg", "1a", 0, 0, 0], ["Pu", "1b", 0, 0, 0.5], ["Pu", "1c", 0, 0.5, 0], ["Pu", "1d", 0.5, 0, 0], ["O", "2i", 0.0246, 0.5806, 0.1736], ["O", "2i", 0.0994, 0.165, 0.5222], ["O", "2i", 0.1149, 0.738, 0.7604], ["O", "2i", 0.3148, 0.9597, 0.8798], ["O", "2i", 0.32, 0.9025, 0.2731], ["O", "2i", 0.3313, 0.2957, 0.9791]], "relaxed_in": "r²SCAN+U (U = 1 eV on Pu)", "starting_structure": "a calculated one from the Alexandria database"}, "ground_state": {"method": "r²SCAN+U", "program": "dft", "energy_above_hull_meV_per_atom": 196, "magnetic_order": "ferrimagnetic", "kind_of_order_is_decided_in_this_method": false}, "notes_on_the_results": {"notes": ["The remaining notes are on the crystal's structure and ground state.", "The crystal's relaxation began in space group R-3m with 18 atoms in the primitive cell, and didn't keep that symmetry.", "The ground state's moments on plutonium are the spins alone, without the orbital moments that spin–orbit coupling brings. The real moments on plutonium, and their order, may be quite different, or they may vanish.", "The magnetic order is undecided, since the lowest states are too close to rank with confidence.", "The electrons with a U may settle in several states, and this is the lowest that a search found in this cell."]}, "run_times": {"this_property": ["r²SCAN+U single point with density of states (18 atoms, 4×4×4 k-mesh, 9×9×9 k-mesh for the density of states, spin-polarised): 4.5 min on 16 vCPUs (Intel Xeon)."]}}